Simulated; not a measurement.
{"material": "NbC on InGaP₂(110)", "family": "semiconductors under one contact", "design": {"semiconductor": "InGaP2", "face": "(110)", "contact": "NbC"}, "name": "NbC on InGaP₂(110)", "semiconductor": "InGaP2", "semiconductor_face": "(110)", "contact": "NbC", "contact_structure": "rock salt", "contact_space_group": "Fm-3m", "spin": "none, so any magnetic order is left out", "terminating_element": null, "segregated_element": null, "method": "Periodic cells of alternating semiconductor and contact, each with two interfaces and its own orientation of the contact, which takes the strain. The learned potential PET-MAD chose each cell's endings and arrangement. Our DFT code then relaxed all but the semiconductor's middle in r²SCAN (PAW, 480 eV). A barrier joins r²SCAN's Fermi level to the bulk's HSE06 band edges through the electrostatic potential in that middle, with spin–orbit coupling in the valence edge. It and the interface energy are means of the cell's two interfaces. The interface energy is against the bulk semiconductor and the strained contact, whose strain energy is the learned potential's, at the chemical potentials given, which are in the middle of any range that is left free, and against the pure element for any added atoms. That with no reservoir has each cell at the potentials that favour it least, of those that the two crystals allow with the difference between the two mixed elements held as given. A relaxation has settled once its forces are under 0.12 eV/Å and the next step promises under 0.03 eV, or once they are under 0.35 eV/Å and two steps have gained under 0.03 eV.", "check_against_measurements": {"summary": "The calculated electron barriers were compared with 84 published values, for cleanly laid metals and a few silicides on 16 semiconductors, and their difference between two semiconductors under one contact was 0.42 eV off (root mean square), or 0.38 eV without two partly finished cases. Diamond, SiC, GaN and ZnO were then set aside, as their barriers had been 0.6 to 1.2 eV off in separate checks of changing the contact, and on the other eleven it was 0.30 eV off, against 0.58 eV for predicting none, with barriers that were 0.16 eV too low on average, and nearly 0.4 eV on ZnS, ZnTe and CdTe. The difference between two contacts on one III–V crystal was worse than predicting none, and so was that between two nitrides or other such compounds on Si or Ge. On Ge, counting a later comparison, six of the seven contacts that were calculated under 0.35 eV measure 0.49 to 0.60. The ordered alloys, InAs, GaSb, AlSb, AlP, BP, BAs, BeTe, CdSe, the polar faces of CdS, compound contacts on any of these but Si and Ge, hole barriers, interface energies and the effect of changing the face are unchecked.", "properties": {"electron barrier": {"bar": "missed, with an error in a change of 0.42 eV, against a bar of 0.40 and 1.50 for predicting no change, once two partly finished cases are counted", "least_change_taken_as_resolved": "0.45 eV"}}, "failed": {"a barrier's change between two contacts on one III–V crystal": "an error in a change of 0.22 eV, against a bar of 0.40 and 0.17 for predicting no change", "a barrier's change between two nitrides or other such compounds on Si or Ge": "an error in a change of 0.36 eV, against a bar of 0.40 and 0.26 for predicting no change"}}, "notes": ["with one cell, the barrier is that of the arrangement found, and another search could give a different one", "every interface is clean and at 0 K; the search lets the outer 3 to 4 Å of each crystal mix, which for a reactive metal can take up most or all of the contact, as that may be only 11 Å thick", "the search is short and can miss the lowest arrangement, and the barriers have no image lowering or band bending", "the k-mesh is shifted to leave out the zone's centre, so states at a band's very edge aren't sampled; a negative barrier means that the Fermi level lies in the band, and its size is rough", "VASP supplied the band edges' small steps from the k-mesh to the true extrema, and the spin–orbit shift", "the two mixed elements' chemical potentials differ as the energies of formation of InP and GaP do, or as nearly as the contact allows", "InGaP₂ is an ordered crystal, which stands for the alloy with equal parts"], "electron_barrier_eV": 0.64, "hole_barrier_eV": 1.1, "hse06_band_gap_eV": 1.73, "interface_energy_J_per_m2": 0.57, "interface_energy_with_no_reservoir_J_per_m2": 1.27, "values_are": "means over the cells", "cells_without_a_result": 0, "barrier_standard_error_eV": 0.14, "barrier_standard_error_is": "from the 0.14 eV by which such a contact's cells usually scatter", "chemical_potentials_against_the_elements_eV": {"In": -0.35, "Ga": -0.64, "P": -0.35, "Nb": -0.69, "C": -0.69}, "cells": [{"contact_face": "(111)", "contact_strains_percent": [4.1, 1.0], "area_angstrom2": 91.5, "formula": "C50Ga32In28Nb60P63", "electron_barrier_eV": 0.64, "hole_barrier_eV": 1.1, "interface_energy_J_per_m2": 0.57, "k_mesh": [6, 2, 1], "largest_force_eV_per_angstrom": 0.1, "relaxation_settled": true, "thickest_mixed_layer_angstrom": 0.0, "contact_atoms": 110, "contact_atoms_over_3.6_angstrom_from_the_semiconductors": 70, "structure_from_the_learned_potential": {"lattice_angstrom": [[0.0, 5.714, 0.0], [-16.008, 0.0, 0.0], [-1.626, -2.658, 44.823]], "species": ["Nb", "Nb", "Nb", "Nb", "Nb", "Nb", "Nb", "Nb", "Nb", "Nb", "C", "C", "C", "C", "C", "C", "C", "C", "C", "C", "Nb", "Nb", "Nb", "Nb", "Nb", "Nb", "Nb", "Nb", "Nb", "Nb", "P", "P", "P", "P", "P", "Ga", "Ga", "Ga", "Ga", "In", "In", "In", "In", "P", "P", "P", "P", "P", "P", "P", "P", "Ga", "Ga", "Ga", "Ga", "In", "In", "In", "In", "P", "P", "P", "P", "Ga", "P", "Ga", "P", "Ga", "P", "Ga", "P", "P", "In", "P", "In", "P", "In", "P", "In", "Ga", "P", "Ga", "P", "Ga", "P", "Ga", "P", "P", "In", "P", "In", "P", "In", "P", "In", "Ga", "P", "Ga", "P", "Ga", "P", "Ga", "P", "P", "In", "P", "In", "P", "In", "P", "In", "Ga", "P", "Ga", "P", "Ga", "P", "Ga", "P", "P", "P", "P", "P", "In", "In", "In", "In", "Ga", "Ga", "Ga", "Ga", "P", "P", "P", "P", "P", "P", "P", "P", "In", "In", "In", "In", "Ga", "Ga", "Ga", "Ga", "P", "P", "P", "P", "P", "P", "Nb", "Nb", "Nb", "Nb", "Nb", "Nb", "Nb", "Nb", "Nb", "Nb", "C", "C", "C", "C", "C", "C", "C", "C", "C", "C", "Nb", "Nb", "Nb", "Nb", "Nb", "Nb", "Nb", "Nb", "Nb", "Nb", "C", "C", "C", "C", "C", "C", "C", "C", "C", "C", "Nb", "Nb", "Nb", "Nb", "Nb", "Nb", "Nb", "Nb", "Nb", "Nb", "C", "C", "C", "C", "C", "C", "C", "C", "C", "C", "Nb", "Nb", "Nb", "Nb", "Nb", "Nb", "Nb", "Nb", "Nb", "Nb", "C", "C", "C", "C", "C", "C", "C", "C", "C", "C"], "cartesian_positions_angstrom": [[-12.39, 1.783, -18.603], [-15.596, 1.787, -18.605], [-13.993, 4.693, -18.59], [-2.79, 1.836, -18.575], [-9.183, 1.831, -18.569], [-10.784, 4.72, -18.566], [-1.192, 4.726, -18.57], [-4.396, 4.76, -18.547], [-7.577, 4.756, -18.544], [-5.986, 1.852, -18.517], [-12.388, 5.621, -17.312], [-15.598, 5.623, -17.315], [-13.993, 2.743, -17.32], [-10.789, 2.8, -17.299], [-1.188, 2.804, -17.302], [-9.204, 5.68, -17.252], [-7.601, 2.833, -17.256], [-2.772, 5.684, -17.256], [-4.373, 2.836, -17.255], [-5.988, 5.687, -17.224], [-12.406, 3.674, -16.223], [-15.582, 3.677, -16.227], [-9.187, 3.743, -16.172], [-2.791, 3.744, -16.176], [-1.163, 0.961, -16.153], [-10.812, 0.96, -16.15], [-13.993, 0.862, -16.166], [-5.989, 3.772, -16.118], [-7.619, 0.966, -16.087], [-4.355, 0.968, -16.087], [-9.279, 1.973, -14.386], [-2.696, 1.978, -14.389], [-15.495, 1.894, -14.354], [-12.504, 1.892, -14.35], [-5.986, 1.821, -14.311], [-11.988, 5.214, -14.082], [-16.001, 5.211, -14.082], [-7.538, 4.841, -14.061], [-4.464, 4.845, -14.06], [-14.0, 2.743, -12.17], [-9.956, 2.839, -12.07], [-2.031, 2.84, -12.068], [-5.989, 2.727, -11.919], [-11.997, 4.374, -11.917], [-15.997, 4.376, -11.916], [-7.934, 4.359, -11.844], [-4.048, 4.365, -11.846], [-14.0, 1.282, -10.077], [-9.994, 1.293, -10.052], [-1.998, 1.294, -10.051], [-5.996, 1.258, -9.92], [-11.994, 5.708, -9.977], [0.001, 5.71, -9.976], [-7.996, 5.721, -9.917], [-3.997, 5.721, -9.915], [-14.002, 2.839, -8.041], [-10.02, 2.838, -8.02], [-1.976, 2.838, -8.019], [-5.999, 2.882, -7.974], [-15.998, 4.402, -7.999], [-12.006, 4.402, -7.999], [-8.021, 4.387, -7.972], [-3.976, 4.386, -7.971], [-12.006, 0.0, -6.003], [-14.007, 1.308, -6.003], [-8.004, 0.0, -6.003], [-10.005, 1.308, -6.003], [-4.002, 0.0, -6.003], [-6.003, 1.308, -6.003], [0.0, 0.0, -6.003], [-2.001, 1.308, -6.003], [-12.006, 4.406, -4.002], [-14.007, 2.857, -4.002], [-8.004, 4.406, -4.002], [-10.005, 2.857, -4.002], [-4.002, 4.406, -4.002], [-6.003, 2.857, -4.002], [0.0, 4.406, -4.002], [-2.001, 2.857, -4.002], [-12.006, 0.0, -2.001], [-14.007, 1.308, -2.001], [-8.004, 0.0, -2.001], [-10.005, 1.308, -2.001], [-4.002, 0.0, -2.001], [-6.003, 1.308, -2.001], [0.0, 0.0, -2.001], [-2.001, 1.308, -2.001], [-12.006, 4.406, 0.0], [-14.007, 2.857, 0.0], [-8.004, 4.406, 0.0], [-10.005, 2.857, 0.0], [-4.002, 4.406, 0.0], [-6.003, 2.857, 0.0], [0.0, 4.406, 0.0], [-2.001, 2.857, 0.0], [-12.006, 0.0, 2.001], [-14.007, 1.308, 2.001], [-8.004, 0.0, 2.001], [-10.005, 1.308, 2.001], [-4.002, 0.0, 2.001], [-6.003, 1.308, 2.001], [0.0, 0.0, 2.001], [-2.001, 1.308, 2.001], [-12.006, 4.406, 4.002], [-14.007, 2.857, 4.002], [-8.004, 4.406, 4.002], [-10.005, 2.857, 4.002], [-4.002, 4.406, 4.002], [-6.003, 2.857, 4.002], [0.0, 4.406, 4.002], [-2.001, 2.857, 4.002], [-12.006, 0.0, 6.003], [-14.007, 1.308, 6.003], [-8.004, 0.0, 6.003], [-10.005, 1.308, 6.003], [-4.002, 0.0, 6.003], [-6.003, 1.308, 6.003], [0.0, 0.0, 6.003], [-2.001, 1.308, 6.003], [-8.018, 4.378, 7.956], [-3.994, 4.377, 7.955], [-15.978, 4.402, 8.012], [-12.042, 4.403, 8.012], [-6.007, 2.87, 7.97], [-10.042, 2.861, 8.002], [-1.971, 2.86, 8.003], [-14.011, 2.79, 8.092], [-4.026, 5.712, 9.89], [-7.996, 5.714, 9.89], [-0.015, 5.698, 10.014], [-12.006, 5.699, 10.014], [-6.01, 1.279, 9.938], [-9.989, 1.264, 9.985], [-2.031, 1.262, 9.986], [-14.014, 1.302, 10.199], [-7.939, 4.398, 11.841], [-4.081, 4.399, 11.843], [-0.158, 4.328, 11.937], [-11.865, 4.33, 11.938], [-6.01, 2.774, 11.934], [-9.886, 2.769, 11.989], [-2.136, 2.766, 11.989], [-14.017, 2.833, 12.356], [-11.217, 5.286, 13.982], [-0.802, 5.278, 13.986], [-7.713, 5.113, 14.02], [-4.311, 5.116, 14.021], [-9.264, 1.903, 14.338], [-2.761, 1.903, 14.339], [-6.014, 1.931, 14.327], [-12.359, 1.871, 14.399], [-15.674, 1.868, 14.398], [-14.016, 4.778, 14.544], [-4.385, 2.89, 16.082], [-7.636, 2.889, 16.083], [-6.01, 5.798, 16.097], [-2.754, 5.805, 16.143], [-9.265, 5.804, 16.144], [-14.013, 2.889, 16.181], [-10.828, 2.864, 16.159], [-1.192, 2.866, 16.16], [-12.488, 5.779, 16.256], [-15.54, 5.778, 16.258], [-6.012, 3.873, 17.208], [-4.396, 1.03, 17.227], [-7.623, 1.03, 17.228], [-2.805, 3.882, 17.25], [-9.217, 3.882, 17.25], [-10.806, 1.042, 17.321], [-1.213, 1.044, 17.322], [-12.413, 3.849, 17.332], [-15.616, 3.849, 17.332], [-14.014, 0.992, 17.412], [-7.605, 4.826, 18.514], [-4.414, 4.826, 18.513], [-6.009, 2.003, 18.524], [-10.794, 4.82, 18.581], [-1.224, 4.82, 18.582], [-2.832, 2.009, 18.566], [-9.187, 2.007, 18.567], [-12.398, 1.996, 18.629], [-15.628, 1.997, 18.63], [-14.012, 4.764, 18.66], [-4.43, 2.951, 19.854], [-2.831, 5.804, 19.855], [-7.593, 2.949, 19.854], [-6.012, 5.807, 19.829], [-10.786, 2.937, 19.896], [-9.19, 5.802, 19.856], [-14.011, 2.914, 19.931], [-12.399, 5.78, 19.899], [-1.231, 2.939, 19.896], [-15.625, 5.78, 19.898], [-7.603, 1.045, 21.136], [-6.014, 3.926, 21.13], [-10.799, 1.033, 21.159], [-9.194, 3.916, 21.143], [-14.011, 1.027, 21.173], [-12.397, 3.908, 21.171], [-1.218, 1.032, 21.156], [-15.624, 3.908, 21.17], [-4.423, 1.045, 21.133], [-2.828, 3.916, 21.137], [-6.017, 2.021, 22.401], [-4.426, 4.878, 22.411], [-9.194, 2.013, 22.408], [-7.605, 4.876, 22.414], [-12.395, 1.998, 22.42], [-10.788, 4.864, 22.427], [-15.623, 1.995, 22.417], [-14.008, 4.852, 22.433], [-2.829, 2.013, 22.4], [-1.227, 4.862, 22.42], [-9.197, 5.853, 23.687], [-7.607, 2.984, 23.688], [-12.401, 5.838, 23.684], [-10.796, 2.967, 23.686], [-15.619, 5.835, 23.679], [-14.008, 2.953, 23.678], [-2.824, 5.851, 23.67], [-1.22, 2.963, 23.667], [-6.019, 5.857, 23.678], [-4.422, 2.975, 23.675], [-7.609, 1.094, 24.983], [-6.022, 3.958, 24.959], [-10.793, 1.08, 24.966], [-9.197, 3.953, 24.963], [-14.005, 1.054, 24.951], [-12.396, 3.928, 24.94], [-1.224, 1.062, 24.947], [-15.619, 3.912, 24.929], [-4.43, 1.089, 24.959], [-2.83, 3.938, 24.933]]}, "structure_relaxed_in_r2scan": {"lattice_angstrom": [[0.0, 5.714, 0.0], [-16.008, 0.0, 0.0], [-1.616, -2.707, 44.919]], "species": ["Nb", "Nb", "Nb", "Nb", "Nb", "Nb", "Nb", "Nb", "Nb", "Nb", "C", "C", "C", "C", "C", "C", "C", "C", "C", "C", "Nb", "Nb", "Nb", "Nb", "Nb", "Nb", "Nb", "Nb", "Nb", "Nb", "P", "P", "P", "P", "P", "Ga", "Ga", "Ga", "Ga", "In", "In", "In", "In", "P", "P", "P", "P", "P", "P", "P", "P", "Ga", "Ga", "Ga", "Ga", "In", "In", "In", "In", "P", "P", "P", "P", "Ga", "P", "Ga", "P", "Ga", "P", "Ga", "P", "P", "In", "P", "In", "P", "In", "P", "In", "Ga", "P", "Ga", "P", "Ga", "P", "Ga", "P", "P", "In", "P", "In", "P", "In", "P", "In", "Ga", "P", "Ga", "P", "Ga", "P", "Ga", "P", "P", "In", "P", "In", "P", "In", "P", "In", "Ga", "P", "Ga", "P", "Ga", "P", "Ga", "P", "P", "P", "P", "P", "In", "In", "In", "In", "Ga", "Ga", "Ga", "Ga", "P", "P", "P", "P", "P", "P", "P", "P", "In", "In", "In", "In", "Ga", "Ga", "Ga", "Ga", "P", "P", "P", "P", "P", "P", "Nb", "Nb", "Nb", "Nb", "Nb", "Nb", "Nb", "Nb", "Nb", "Nb", "C", "C", "C", "C", "C", "C", "C", "C", "C", "C", "Nb", "Nb", "Nb", "Nb", "Nb", "Nb", "Nb", "Nb", "Nb", "Nb", "C", "C", "C", "C", "C", "C", "C", "C", "C", "C", "Nb", "Nb", "Nb", "Nb", "Nb", "Nb", "Nb", "Nb", "Nb", "Nb", "C", "C", "C", "C", "C", "C", "C", "C", "C", "C", "Nb", "Nb", "Nb", "Nb", "Nb", "Nb", "Nb", "Nb", "Nb", "Nb", "C", "C", "C", "C", "C", "C", "C", "C", "C", "C"], "cartesian_positions_angstrom": [[-12.4, 1.824, -18.653], [-15.598, 1.823, -18.648], [-13.997, 4.632, -18.622], [-2.777, 1.851, -18.616], [-9.206, 1.849, -18.605], [-10.782, 4.679, -18.61], [-1.203, 4.676, -18.62], [-4.404, 4.727, -18.598], [-7.579, 4.721, -18.604], [-5.99, 1.839, -18.562], [-12.404, 5.628, -17.365], [-15.592, 5.628, -17.368], [-13.999, 2.777, -17.378], [-10.79, 2.801, -17.38], [-1.196, 2.802, -17.384], [-9.205, 5.672, -17.308], [-7.61, 2.833, -17.334], [-2.781, 5.674, -17.308], [-4.372, 2.837, -17.334], [-5.992, 5.683, -17.292], [-12.377, 3.673, -16.254], [-15.62, 3.674, -16.257], [-9.182, 3.717, -16.221], [-2.799, 3.716, -16.224], [-1.167, 0.976, -16.19], [-10.82, 0.981, -16.183], [-13.999, 0.93, -16.221], [-5.995, 3.752, -16.174], [-7.622, 0.98, -16.127], [-4.358, 0.992, -16.127], [-9.322, 2.003, -14.416], [-2.66, 2.0, -14.422], [-15.484, 1.922, -14.374], [-12.514, 1.923, -14.372], [-5.988, 1.848, -14.351], [-12.02, 5.233, -14.101], [-15.989, 5.23, -14.101], [-7.511, 4.862, -14.114], [-4.531, 4.891, -14.106], [-14.002, 2.75, -12.169], [-9.959, 2.826, -12.074], [-2.041, 2.831, -12.078], [-5.998, 2.719, -11.929], [-12.002, 4.374, -11.927], [-16.005, 4.374, -11.927], [-7.943, 4.363, -11.886], [-4.059, 4.371, -11.889], [-14.005, 1.292, -10.074], [-9.999, 1.294, -10.047], [-2.005, 1.299, -10.05], [-6.001, 1.253, -9.923], [-12.001, 5.708, -9.989], [-0.003, 5.711, -9.991], [-8.001, 5.708, -9.945], [-4.001, 5.709, -9.944], [-14.007, 2.843, -8.046], [-10.018, 2.838, -8.026], [-1.986, 2.839, -8.025], [-6.002, 2.878, -7.985], [-16.006, 4.406, -7.998], [-12.007, 4.404, -7.996], [-8.021, 4.39, -7.977], [-3.983, 4.39, -7.976], [-12.006, 0.0, -6.003], [-14.007, 1.308, -6.003], [-8.004, 0.0, -6.003], [-10.005, 1.308, -6.003], [-4.002, 0.0, -6.003], [-6.003, 1.308, -6.003], [0.0, 0.0, -6.003], [-2.001, 1.308, -6.003], [-12.006, 4.406, -4.002], [-14.007, 2.857, -4.002], [-8.004, 4.406, -4.002], [-10.005, 2.857, -4.002], [-4.002, 4.406, -4.002], [-6.003, 2.857, -4.002], [0.0, 4.406, -4.002], [-2.001, 2.857, -4.002], [-12.006, 0.0, -2.001], [-14.007, 1.308, -2.001], [-8.004, 0.0, -2.001], [-10.005, 1.308, -2.001], [-4.002, 0.0, -2.001], [-6.003, 1.308, -2.001], [0.0, 0.0, -2.001], [-2.001, 1.308, -2.001], [-12.006, 4.406, 0.0], [-14.007, 2.857, 0.0], [-8.004, 4.406, 0.0], [-10.005, 2.857, 0.0], [-4.002, 4.406, 0.0], [-6.003, 2.857, 0.0], [0.0, 4.406, 0.0], [-2.001, 2.857, 0.0], [-12.006, 0.0, 2.001], [-14.007, 1.308, 2.001], [-8.004, 0.0, 2.001], [-10.005, 1.308, 2.001], [-4.002, 0.0, 2.001], [-6.003, 1.308, 2.001], [0.0, 0.0, 2.001], [-2.001, 1.308, 2.001], [-12.006, 4.406, 4.002], [-14.007, 2.857, 4.002], [-8.004, 4.406, 4.002], [-10.005, 2.857, 4.002], [-4.002, 4.406, 4.002], [-6.003, 2.857, 4.002], [0.0, 4.406, 4.002], [-2.001, 2.857, 4.002], [-12.006, 0.0, 6.003], [-14.007, 1.308, 6.003], [-8.004, 0.0, 6.003], [-10.005, 1.308, 6.003], [-4.002, 0.0, 6.003], [-6.003, 1.308, 6.003], [0.0, 0.0, 6.003], [-2.001, 1.308, 6.003], [-8.013, 4.378, 7.956], [-3.995, 4.378, 7.957], [-15.983, 4.403, 8.004], [-12.033, 4.403, 8.004], [-6.004, 2.866, 7.977], [-10.033, 2.858, 8.011], [-1.976, 2.858, 8.012], [-14.008, 2.795, 8.098], [-4.02, 5.707, 9.901], [-7.99, 5.707, 9.9], [-0.007, 5.702, 10.006], [-12.002, 5.702, 10.006], [-6.005, 1.278, 9.938], [-9.981, 1.264, 9.986], [-2.028, 1.263, 9.987], [-14.009, 1.307, 10.201], [-7.938, 4.411, 11.866], [-4.077, 4.411, 11.867], [-0.139, 4.293, 11.897], [-11.873, 4.295, 11.898], [-6.007, 2.78, 11.93], [-9.86, 2.753, 12.002], [-2.154, 2.754, 12.002], [-14.009, 2.824, 12.374], [-11.349, 5.253, 13.969], [-0.659, 5.249, 13.969], [-7.667, 5.077, 14.075], [-4.346, 5.079, 14.075], [-9.256, 1.944, 14.369], [-2.765, 1.941, 14.368], [-6.011, 1.982, 14.354], [-12.333, 1.913, 14.382], [-15.692, 1.916, 14.383], [-14.01, 4.869, 14.5], [-4.391, 2.898, 16.111], [-7.626, 2.898, 16.116], [-6.008, 5.859, 16.139], [-2.776, 5.874, 16.17], [-9.237, 5.874, 16.173], [-14.01, 2.962, 16.13], [-10.803, 2.88, 16.171], [-1.216, 2.884, 16.166], [-12.488, 5.84, 16.262], [-15.535, 5.836, 16.261], [-6.011, 3.921, 17.273], [-4.396, 1.062, 17.303], [-7.622, 1.064, 17.308], [-2.798, 3.928, 17.293], [-9.215, 3.93, 17.295], [-10.8, 1.084, 17.355], [-1.213, 1.085, 17.351], [-12.416, 3.898, 17.346], [-15.607, 3.9, 17.345], [-14.011, 1.056, 17.413], [-7.611, 4.897, 18.545], [-4.401, 4.892, 18.539], [-6.009, 2.018, 18.563], [-10.811, 4.899, 18.571], [-1.205, 4.895, 18.571], [-2.826, 2.019, 18.605], [-9.195, 2.019, 18.616], [-12.399, 2.02, 18.61], [-15.621, 2.028, 18.604], [-14.016, 4.834, 18.673], [-4.417, 2.975, 19.867], [-2.82, 5.823, 19.888], [-7.6, 2.975, 19.871], [-6.009, 5.823, 19.871], [-10.792, 2.965, 19.896], [-9.199, 5.821, 19.893], [-14.011, 2.944, 19.908], [-12.4, 5.812, 19.919], [-1.225, 2.963, 19.893], [-15.62, 5.81, 19.912], [-7.602, 1.038, 21.218], [-6.006, 3.899, 21.19], [-10.796, 1.021, 21.223], [-9.205, 3.905, 21.188], [-14.01, 1.043, 21.203], [-12.402, 3.896, 21.218], [-1.206, 1.015, 21.204], [-15.62, 3.892, 21.231], [-4.426, 1.036, 21.21], [-2.807, 3.896, 21.186], [-6.01, 2.012, 22.438], [-4.42, 4.861, 22.44], [-9.202, 2.01, 22.448], [-7.601, 4.866, 22.448], [-12.403, 2.006, 22.456], [-10.798, 4.857, 22.458], [-15.618, 2.001, 22.45], [-14.004, 4.851, 22.454], [-2.814, 2.011, 22.44], [-1.217, 4.851, 22.445], [-9.2, 5.838, 23.712], [-7.602, 2.974, 23.672], [-12.411, 5.827, 23.691], [-10.794, 2.98, 23.685], [-15.617, 5.825, 23.663], [-14.009, 2.952, 23.692], [-2.811, 5.823, 23.676], [-1.214, 2.959, 23.683], [-6.014, 5.849, 23.711], [-4.425, 2.977, 23.68], [-7.608, 1.06, 25.018], [-6.017, 3.908, 25.024], [-10.8, 1.054, 25.004], [-9.197, 3.908, 25.026], [-14.008, 1.037, 24.989], [-12.4, 3.892, 25.001], [-1.213, 1.037, 24.982], [-15.616, 3.891, 24.99], [-4.414, 1.057, 25.0], [-2.818, 3.893, 24.997]]}}], "notes_on_the_results": {"notes": ["the search could add or remove atoms at the chemical potentials given, as if from a reservoir, and the interface energy includes what that gained; had the two crystals been their only source, with pure elements left over or the alloy's proportions shifted, the same cells would give 1.27 J/m², or less if those elements reacted in turn"]}, "run_times": ["structure search with the learned potential PET-MAD, 6 runs (108 to 244 atoms): 368 to 1,093 s each on 16 vCPUs (AMD EPYC).", "r²SCAN relaxation in our DFT code (233 atoms): 906 s on 16 vCPUs (Intel Xeon).", "r²SCAN single point in our DFT code (233 atoms): 647 s on 60 vCPUs (AMD EPYC)."]}